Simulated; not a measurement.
{"property": "binding of a point defect to a dislocation", "host": "GaAs", "host_structure": "zinc-blende", "dislocation": "Lomer edge dislocation", "burgers_vector": "1/2⟨110⟩, 4.01 Å long", "line": "⟨110⟩", "glide_plane": "{001}", "core": "As core", "form": "5/7 ring (rings as seen along the line)", "defect": "Si in place of Ga", "series": ["Substitutes for Ga, and its vacancy, at the Lomer edge dislocation (As core) in GaAs, by defect", "Si in place of Ga at the dislocations of GaAs, by dislocation"], "definition": "The defect's energy in the perfect crystal less that at its best place found at the core, each over the same cell without it, so that a positive value means attraction. The defect is defined by the atoms added and removed, and may take any shape. The main value has the Fermi level 47% of the way up each method's own gap, which is about as near to the middle as the clean cores stay neutral in HSE06, and on each side the charge that HSE06 makes stable there, among those found. The cores' own bands keep their filling.", "cell": "A periodic cell of 560 atoms, 16.0 Å long along the line, has two straight dislocations of opposite sign. Each lies 20 Å from the nearest other, and the cell was strained to cancel its mean stress, except along the line. The two cores are chemically unlike, and can carry opposite charges, which shifts each one's electrostatic potential. One dislocation takes the defect.", "method": "Plane-wave PAW DFT in our DFT code, at 0 K, with no vibrations or spin–orbit coupling. Every run has a cutoff of 330 eV (the middle of its fade, and below the program's default for many elements), with our DFT code's larger frozen core for As, and Gaussian smearing of 0.01 eV. r²SCAN relaxed the structures, at its own lattice. The values in HSE06 and a dielectric-dependent r²SCAN hybrid (8.6% exact exchange, which is 1/ε∞ in r²SCAN) are single points on those. Each supercell's energy follows our DFT code's search for lower electronic states, magnetic ones included. The reference is a perfect supercell of 576 atoms with the same length along the line. Forces are under 0.02 eV/Å, at the k-point (¼, ¼, ¼). Charged cells have Kumagai and Oba's correction, with r²SCAN's static permittivity (a mean of 13.7), and the two cells are aligned by the potential at the atoms farthest from the cores. A charge counts only where our own test finds its carriers bound to the defect, and not spread through the cell or along a core. A carrier that only a hybrid's own relaxation would trap is missed.", "search": "At the core the learned potential PET-MAD made 56 relaxations, from unlike sites and from random leaps. At each charge of the main search another learned potential relaxed 35 starts. DFT relaxed 18 structures: the lowest of those and some sites picked for their strain or bonding, and at other charges its own lowest and some with a bond opened. The perfect crystal was searched likewise, with 6 in DFT.", "known_errors": "This kind of calculation missed its small check against measurements. In Si, r²SCAN binds neutral O 44% and neutral B 90% more strongly than measured, and neutral Au 53% more weakly, though measurements average over sites. A weaker check of sites, mostly against images of nitride alloys, passed with 9 of 10: in eight cases in GaN, AlN and diamond (four from one experiment) r²SCAN puts the solute on the observed side of the core, as its size alone would, and in GaN it picks the dislocation that gathers more Al, but not the one that gathers more Mg. Binding energies in other hosts, and the charge levels, are unchecked. In 15 repeats, a cell with 1.8 times the atoms changed r²SCAN's binding by 0.025 eV (3%) on average, and by up to 0.08 eV (20%) for a charged dopant in GaAs. In 5, a longer line changed it by 0.016 eV (1%) on average. In 29 random cases, two searches from different seeds, one twice as wide and neither with exchanges of atoms, gave main values within 0.05 eV in 25. For a vacancy and an interstitial in SiC they differed by 0.6 and 0.7 eV (19 and 66%). In 6 cases the energy at some charge differed by over 0.1 eV, so the other charges and the levels are less sure. On 67 bindings in 14 semiconductors, r²SCAN in VASP differed by 0.024 eV (2%) on average, and at most by 0.18 eV (43%), for Cu in InP. That leaves out five in which VASP ended in another spin state, and those in which it gave no value. In 58 tests of r²SCAN, PBEsol and RPBE on small cells, these settings gave forces within 0.5% of those at 600 eV with the default cores.", "doubts": ["A charged defect's binding here includes the electrostatic potential of a charged line, which depends on the distance to the other core, and in a real crystal on its screening.", "Some of these results are doubtful; see the notes after them."], "charge": {"at_the_core": 1, "in_the_perfect_crystal": 1}, "binding_energy_eV": {"r²SCAN": 0.23, "HSE06": 0.25, "dielectric-dependent r²SCAN hybrid": 0.22}, "agreement": "All find attraction. They span 0.03 eV, or 13% of their mean size.", "by_charge": {"+1": {"r²SCAN at the core": "4 As at 2.32–2.33 Å, 0.0 μB", "r²SCAN in the perfect crystal": "4 As at 2.40 Å, 0.0 μB", "binding_eV": {"r²SCAN": 0.23, "HSE06": 0.25}}, "0": {"r²SCAN at the core": "leaves electrons in a band", "r²SCAN in the perfect crystal": "leaves electrons in a band"}, "−1": {"r²SCAN at the core": "3 As at 2.43 Å, 0.0 μB, but not stable while the clean core is neutral, so the core itself may hold these carriers", "r²SCAN in the perfect crystal": "3 As at 2.40 Å, 0.0 μB, and metastable, as freeing carriers to a band gains 1.30 eV"}, "−3": {"r²SCAN at the core": "leaves electrons in a band", "r²SCAN in the perfect crystal": "not calculated"}}, "charge_levels": {"about": "Transitions between the charges that count, in eV above the perfect crystal's valence edge, so with no shallow, hydrogen-like ones. HSE06 has only the charges that r²SCAN makes stable in or near its gap, at the core or in the crystal. The core's are given only within the window in which the clean core stays neutral, as judged by the clean array's bands and by opening a bond to trap two carriers.", "r²SCAN": {"crystal's_gap": 0.96, "in_the_perfect_crystal": "none found", "window": [0.24, 0.37], "at_the_core": "none found", "binding_eV_with_the_Fermi_level_at_the_window's_ends": [0.23, 0.23]}, "HSE06": {"crystal's_gap": 1.36, "in_the_perfect_crystal": "none found", "window": [0.28, 0.69], "at_the_core": "none found", "binding_eV_with_the_Fermi_level_at_the_window's_ends": [0.25, 0.25]}}, "by_place": {"about": "r²SCAN's binding at each unlike place that it relaxed, with the charge +1 there and in the perfect crystal. It leaves out 1 where the defect didn't hold that charge or the other dislocation changed, which may be lower. ", "columns": ["x from the core's middle (Å)", "y", "the clean site's volume (% over the crystal's)", "nearest atoms", "binding (eV)"], "rows": [[0.0, 5.6, -8.6, "4 As at 2.32–2.33 Å", 0.23], [-1.7, 2.8, -6.4, "4 As at 2.29–2.41 Å", -0.01], [9.8, 8.0, 0.0, "4 As at 2.37–2.41 Å", -0.01, "between the dislocations"], [9.3, 2.2, 1.2, "4 As at 2.34–2.48 Å", -0.04], [2.7, -0.5, 7.7, "4 As at 2.38–2.53 Å", -0.56], [0.0, -3.3, 18.9, "4 As at 2.43–2.59 Å", -0.86]]}, "structures_in_r²SCAN": {"about": "Of the main states. Atoms are given in Å from the guest, with z along the line, and at the core y normal to {001}. The crystal's nearest neighbours are 2.45 Å apart. A Löwdin charge depends on its basis, and suits only a comparison of the two places.", "clean_core": {"period_ang": 4.01, "in_8.02_ang_of_line": {"rings_of_3_4_5_or_7_atoms": {"5": 4, "7": 4}, "atoms_without_their_four_usual_neighbours": {"As bonded to 1 As and 3 Ga": 4}}, "shortest_and_longest_bonds_ang": {"Ga–As": [2.36, 2.66], "As–As": [2.49, 2.49]}, "least_and_greatest_bond_angle_deg": [93, 127]}, "at_the_core": {"ang_from_the_core's_middle": 5.6, "side": "the extra half-plane's (compressed)", "clean_site's_Voronoi_volume_percent_over_the_crystal's": -8.6, "clean_site's_neighbours": {"As": 4}, "electron's_potential_energy_at_the_clean_site_over_the_far_atoms'_eV": -0.01, "nearest_atoms": "4 As at 2.32–2.33 Å", "ang_off_its_site": 0.03, "host_atoms_that_moved_over_0.3_bonds": 0, "Lowdin_charge_e": 0.4, "moment_added_to_the_cell_muB": 0.0, "charge_correction_eV": 0.06, "atoms": ["Si 0.00 0.00 0.00", "As -1.96 1.25 0.00", "As 1.96 1.25 0.00", "As 0.00 -1.26 1.96", "As 0.00 -1.26 -1.96", "Ga -3.84 -0.27 0.00", "Ga 3.84 -0.27 0.00", "Ga -1.99 2.62 2.02", "Ga -1.99 2.62 -2.02", "Ga 1.99 2.62 2.02", "Ga 2.00 2.62 -2.02", "Ga -1.75 -2.88 1.98", "Ga -1.75 -2.88 -1.98", "Ga 1.75 -2.88 1.98", "Ga 1.75 -2.88 -1.98", "Ga 0.00 0.05 4.01", "Ga 0.00 0.05 -4.01", "As -1.25 -4.23 0.00", "As 1.24 -4.23 0.00"]}, "in_the_perfect_crystal": {"nearest_atoms": "4 As at 2.40 Å", "ang_off_its_site": 0.0, "host_atoms_that_moved_over_0.3_bonds": 0, "Lowdin_charge_e": 0.38, "moment_added_to_the_cell_muB": 0.0, "charge_correction_eV": 0.06, "atoms": ["Si 0.00 0.00 0.00", "As 0.00 2.40 0.00", "As -2.26 -0.80 0.00", "As 1.13 -0.80 -1.96", "As 1.13 -0.80 1.96", "Ga 3.49 0.02 -1.98", "Ga -1.17 3.26 -2.03", "Ga 3.49 0.02 1.98", "Ga -3.46 0.02 -2.03", "Ga 1.14 -3.29 -1.98", "Ga -1.17 3.26 2.03", "Ga 1.14 -3.29 1.98", "Ga 2.34 3.26 0.00", "Ga -3.46 0.02 2.03", "Ga -2.29 -3.29 0.00", "Ga -0.03 0.02 -4.01", "Ga -0.03 0.02 4.01"]}}, "notes_on_the_results": {"doubts": ["In r²SCAN the clean cell would itself take up charge at that Fermi level, so the neutral line isn't the true reference there.", "So whatever happens over about 5 Å from a core may owe more to the cell than to a lone dislocation."]}, "run_times": ["r²SCAN relaxation of the host alone in the dipole's cell, with a search for lower electronic states, in our DFT code (560 atoms): 49 s on one H200.", "a search of a defect's sites and shapes, with the learned potential PET-MAD, 2 runs (560 to 576 atoms): 178 to 220 s each on 16 vCPUs (AMD EPYC).", "r²SCAN relaxation of the defect in the dipole's cell, with a search for lower electronic states, in our DFT code, 18 runs (560 atoms): 44 to 99 s each on one H100.", "relaxations with a learned potential, and not DFT, 7 runs (560 to 576 atoms): 4 to 9 s each on one shared H100.", "r²SCAN relaxation of the host after the guest has left, in the dipole's cell, with a search for lower electronic states, in our DFT code, 2 runs (560 atoms): 53 to 62 s each on one H100.", "HSE06 single point of the defect in the dipole's cell, with a search for lower electronic states, in our DFT code, 2 runs (560 atoms): 90 to 91 s each on one H100.", "HSE06 single point of the host alone in the dipole's cell, with a search for lower electronic states, in our DFT code (560 atoms): 83 s on one H200.", "r²SCAN relaxation of carriers that the clean core traps, in the dipole's cell, with a search for lower electronic states, in our DFT code (560 atoms): 52 s on one H100.", "r²SCAN relaxation of carriers that the clean core traps, in the dipole's cell, with a search for lower electronic states, in our DFT code (560 atoms): 59 s on one H200.", "dielectric-dependent r²SCAN hybrid single point of the defect in the dipole's cell, with a search for lower electronic states, in our DFT code (560 atoms): 120 s on one H100.", "dielectric-dependent r²SCAN hybrid single point of the host alone in the dipole's cell, with a search for lower electronic states, in our DFT code (560 atoms): 116 s on one H200.", "r²SCAN relaxation of the host alone in the perfect supercell, with a search for lower electronic states, in our DFT code (576 atoms): 41 s on one H100.", "r²SCAN relaxation of the defect in the perfect supercell, with a search for lower electronic states, in our DFT code, 6 runs (576 atoms): 44 to 122 s each on one H200.", "HSE06 single point of the defect in the perfect supercell, with a search for lower electronic states, in our DFT code (576 atoms): 89 s on one H200.", "HSE06 single point of the host alone in the perfect supercell, with a search for lower electronic states, in our DFT code (576 atoms): 87 s on one H200.", "dielectric-dependent r²SCAN hybrid single point of the defect in the perfect supercell, with a search for lower electronic states, in our DFT code (576 atoms): 124 s on one H200.", "dielectric-dependent r²SCAN hybrid single point of the host alone in the perfect supercell, with a search for lower electronic states, in our DFT code (576 atoms): 114 s on one H200."]}